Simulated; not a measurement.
{"formula": "Ta2Ru3Si2", "space_group": "R3m", "property": "Mössbauer parameters", "of": {"nucleus": "99Ru"}, "method": {"name": "r²SCAN", "program": "dft", "known_error": "In our tests its isomer shifts missed 11 measured ones by 0.06 mm/s on average, of a range of 1.9."}, "notes": ["The parameters are for atoms at rest. Velocities are for the γ ray of 89.4 keV. The coupling is eQVzz, for the excited level's tabulated quadrupole moment Q of +231 mb (Stone, IAEA, INDC(NDS)-0833, 2021). A site's number counts its element's sites in the structure's order.", "The isomer shift is against Ru metal, from the density at the nucleus by a straight line that is fitted to the measured shifts of 11 sites. Four of those are complex ions, which we calculated in salts of our own choice. We haven't compared this nucleus's calculated couplings with measured ones.", "Spin–orbit coupling is left out, which can move the gradients at and beside Ta. In our tests it moved some heavy elements' by next to nothing, and Bi's in Bi₂Se₃ by over half.", "The remaining notes are on the crystal's structure and ground state.", "In an intermetallic compound, boride, carbide or silicide of a transition metal, the gap in r²SCAN can be too wide as well as too narrow."], "values": {"sites": {"Ru1": {"isomer_shift_mm_per_s": -0.11, "quadrupole_coupling_mm_per_s": 0.23, "Vzz_1e21_V_per_m2": 3.0, "asymmetry": 0, "Vzz_axis": "along c (along its bonds to Si and Ta)"}, "Ru2": {"isomer_shift_mm_per_s": -0.14, "quadrupole_coupling_mm_per_s": -0.08, "Vzz_1e21_V_per_m2": -1.08, "asymmetry": 0, "Vzz_axis": "along c (along its bonds to Si and Ta)"}, "Ru3": {"isomer_shift_mm_per_s": -0.4, "quadrupole_coupling_mm_per_s": -0.09, "Vzz_1e21_V_per_m2": -1.21, "asymmetry": 0, "Vzz_axis": "along c (along its bonds to Si and Ta)"}}, "mean_isomer_shift_mm_per_s": -0.22}, "structure": {"cell": {"a": 4.236, "c": 20.674}, "sites": [["Ta", "3a", 0, 0, 0], ["Ta", "3a", 0, 0, 0.4897], ["Ru", "3a", 0, 0, 0.1219], ["Ru", "3a", 0, 0, 0.619], ["Ru", "3a", 0, 0, 0.8715], ["Si", "3a", 0, 0, 0.2512], ["Si", "3a", 0, 0, 0.7413]], "relaxed_in": "r²SCAN", "starting_structure": "a calculated one from the Open Quantum Materials Database"}, "ground_state": {"method": "r²SCAN", "program": "dft", "energy_above_hull_meV_per_atom": 28, "magnetic_order": "none"}, "notes_on_the_results": {"notes": ["By Löwdin's projections, Ru1's d orbitals hold 7.45 electrons, and dxy + dx²−y² − (dxz + dyz)/2 − dz² is +0.06, with z along the axis of Vzz; Ru2's d orbitals hold 7.45 electrons, and dxy + dx²−y² − (dxz + dyz)/2 − dz² is 0.00, with z along the axis of Vzz; Ru3's d orbitals hold 7.45 electrons, and dxy + dx²−y² − (dxz + dyz)/2 − dz² is −0.05, with z along the axis of Vzz. These counts move charge from anions to cations, so they compare only between sites with like neighbours, and to about 0.03 electron. A positive imbalance makes Vzz more positive, but uneven p orbitals, which aren't counted, often outweigh it."]}, "run_times": {"this_property": ["r²SCAN single point with electric field gradients (7 atoms, 392 k-points): 17 s on 4 vCPUs (AMD EPYC).", "r²SCAN single point (7 atoms, 392 k-points): 15 s on 4 vCPUs (AMD EPYC).", "Together these used 2.1 vCPU-minutes."]}}